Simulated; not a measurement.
{"formula": "FePd7Cu4", "space_group": "P-3m1", "property": "altermagnetism and spin splitting", "method": {"name": "r²SCAN", "program": "dft", "known_error": "Its classing of a given order agreed with a second analysis for all 137 antiferromagnets in our tests, so it is as sure as the calculated order and structure."}, "notes": ["These values belong to the calculated collinear order, which may well not be the real one, and another order would have others.", "The remaining notes are on the crystal's structure and ground state.", "r²SCAN puts the magnetic metals Cr, Fe and Co too low in energy beside many of their compounds, so one that has been made can seem unstable, most of all where that element is among its competing phases.", "r²SCAN can give a metal moments that are too large, or that the real one lacks, and can choose the wrong order."], "caution": "The crystal's structure or ground state is in some doubt; see the notes after the results.", "values": {"is_altermagnet": false, "largest_spin_moment_within_a_sphere_μB": 3.5}, "structure": {"cell": {"a": 4.261, "c": 10.454}, "sites": [["Fe", "1a", 0, 0, 0], ["Pd", "1b", 0, 0, 0.5], ["Pd", "2c", 0, 0, 0.2377], ["Pd", "2d", "1/3", "2/3", 0.0791], ["Pd", "2d", "1/3", "2/3", 0.3464], ["Cu", "2d", "1/3", "2/3", 0.591], ["Cu", "2d", "1/3", "2/3", 0.8282]], "relaxed_in": "r²SCAN", "starting_structure": "a calculated one from the Alexandria database"}, "ground_state": {"method": "r²SCAN", "program": "dft", "energy_above_hull_meV_per_atom": 48, "magnetic_order": "antiferromagnetic", "kind_of_order_is_decided_in_this_method": false}, "notes_on_the_results": {"notes": ["In the calculated order, spins are parallel out to 8.52 Å, and opposed in all of the Fe–Fe pairs at 10.45 Å and in none at 11.27 Å. The real crystal's pattern can be another.", "It isn't an altermagnet, since a translation takes one spin's atoms to the other's, which makes the two spins' bands the same at every k-point. None of the orders that were searched is one.", "The remaining notes are on the crystal's structure and ground state.", "The magnetic order is undecided, since the lowest states are too close to rank with confidence."]}}